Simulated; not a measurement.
{"formula": "CoS2", "space_group": "Pa-3", "property": "Bader charges", "method": {"name": "r²SCAN, with Bader's analysis of the density", "program": "our DFT code", "known_error": "In our tests on over 100 crystals, our DFT code's and VASP's mean charges of an element differed by 0.01 e in the median, and by about 0.3 e at most, in perchlorates, where our DFT code's match a calculation with all the electrons."}, "notes": ["A Bader charge is not an oxidation state: in a salt it's usually smaller, and in an alloy it also counts how the atoms share the space.", "Our own script averages the atoms' charges, and gives any maximum of the density on a bond between two like atoms of a non-metal or metalloid to those atoms.", "Electrons between the atoms, as in an electride, count as an atom's unless the density has a maximum there.", "The remaining notes are on the crystal's structure and ground state.", "Without a U, r²SCAN can turn an insulating sulfide or selenide with moments into a metal, as r²SCAN did GaV₄S₈ in our tests, though most such metals had no gap in HSE06 either.", "r²SCAN can give a metal moments that are too large, or that the real one lacks, and can choose the wrong order."], "caution": "The crystal's structure or ground state is in some doubt; see the notes after the results.", "structure": {"cell": {"a": 5.527}, "sites": [["Co", "4a", 0, 0, 0], ["S", "8c", 0.3904, 0.3904, 0.3904]], "relaxed_in": "r²SCAN", "starting_structure": "a measured one from the Crystallography Open Database"}, "values": {"mean_charges_e": {"Co": 0.74, "S": -0.37}, "mean_basin_volumes_Å3": {"Co": 9.8, "S": 16.2}}, "ground_state": {"method": "r²SCAN", "program": "our DFT code", "energy_above_hull_meV_per_atom": 0, "magnetic_order": "ferromagnetic"}, "notes_on_the_results": {"notes": ["The remaining notes are on the crystal's structure and ground state.", "The Co ions lie on a symmetry axis and, by a rough count from the net moment, may have their d level partly filled, and no run started from a Jahn–Teller distortion that alternates from ion to ion. So r²SCAN could have missed a gap that needs such a distortion, or an order of the orbitals or charges."]}, "run_times": {"this_property": ["Our DFT code, r²SCAN single point with Bader charges (12 atoms, 9×9×9 k-mesh, spin-polarised): 10 s on 16 vCPUs (AMD EPYC)."]}}